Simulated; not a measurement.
{"formula": "Ag2MnSnCl6", "space_group": "R-3", "property": "band gap", "method": {"name": "HSE06, without phonons or spin–orbit coupling, but for the values that name the coupling", "program": "dft", "known_error": "We have no test on such magnets, and in our tests on 44 magnetic insulators of 3d metals HSE06 missed the measured gap by 0.7 eV on average."}, "notes": ["Whether the gap is direct is judged in the zone of the magnetic cell, which is twice as large as the crystal's primitive cell and folds its bands.", "Excitations within a partly filled d shell can absorb light far below this gap.", "That is with the moments along c, and is only an estimate, since a magnet's band edges may be other states in the two methods.", "The remaining notes are on the crystal's structure and ground state.", "r²SCAN+U+rVV10 can choose the wrong magnetic order, or give one to a crystal that really has none."], "caution": "The crystal's structure or ground state is in some doubt; see the notes after the results.", "values": {"band_gap_eV": 3.82, "gap_type": "indirect", "least_direct_gap_eV": 3.89, "band_gap_with_spin_orbit_eV": 3.78, "sizes_of_the_largest_moments_within_atomic_spheres_μB": {"Mn": 4.5}}, "structure": {"cell": {"a": 6.728, "c": 19.02}, "sites": [["Ag", "6c", 0, 0, 0.3138], ["Mn", "3a", 0, 0, 0], ["Sn", "3b", 0, 0, 0.5], ["Cl", "18f", 0.0152, 0.3164, 0.0768]], "relaxed_in": "r²SCAN+U+rVV10 (U = 1.7 eV on Mn)", "starting_structure": "a calculated one from the Alexandria database"}, "ground_state": {"method": "r²SCAN+U+rVV10", "program": "dft", "energy_above_hull_meV_per_atom": 45, "band_gap_eV": 3.2, "band_gap_with_spin_orbit_eV": 3.16, "magnetic_order": "antiferromagnetic"}, "notes_on_the_results": {"notes": ["The gap with spin–orbit coupling is HSE06's, less the 0.04 eV that the coupling takes from the gap in r²SCAN+U+rVV10 on this structure.", "The remaining notes are on the crystal's structure and ground state.", "The crystal's relaxation moved far from the starting structure.", "The crystal's relaxation began in space group R3 with 10 atoms in the primitive cell, and ended within 0.03 Å of the higher symmetry of space group R-3."]}, "run_times": {"this_property": ["HSE06 single point with band energies (20 atoms, 12 k-points, bands at 9 k-points, spin-polarised): 1.7 min on 16 vCPUs (AMD EPYC)."]}}